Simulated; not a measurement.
{"title": "SiBr₂ leaving (*Si)SiBr₃, on Si(100)-(2×1), with one Br on each dimer atom (after 2 HBr)", "sort": "elimination of a divalent product", "process": "chemical etching, by neutral molecules or atoms in a vacuum, with no ions, light or solvent", "equation": "(*Si)SiBr₃ → *SiBr + SiBr₂(g)", "notation": "A star marks an atom that is bound to the rest of the solid, a dot a dangling bond, and (g) one molecule or atom in the gas.", "surface": "Si(100)-(2×1), with one Br on each dimer atom. The surface had already been through (*Si)₂(*SiBr)SiBr + HBr(g) → (*Si)₂SiBr₂ + *SiHBr. Then came (*Si)₂SiBr₂ + HBr(g) → (*Si)SiBr₃ + *SiH. Each earlier step gave the lowest such product that a search found, whatever its barrier.", "series": [{"series": "A surface atom hands back one end group and leaves with two (the atom's end groups: Br₃; the atom's bonds to the solid: 1; the earlier steps: 2 × HBr; the group that moves: Br)", "what_changes": "the surface and its site", "here": "Si(100)-(2×1), with one Br on each dimer atom; site 1; (*Si)SiBr₃"}, {"series": "A surface atom hands back one end group and leaves with two (the surface: Si(100)-(2×1), with one X on each dimer atom; the site: 1; the atom's end groups: X₃; the atom's bonds to the solid: 1; the earlier steps: 2 × HX; the group that moves: X)", "what_changes": "the halogen X", "here": "Br"}], "method": {"slab": "The slab was cut from the bulk crystal, with 7 atomic layers and an H-capped back. The lowest 2 layers and their H are held. For this record DFT relaxed all but the 32 held atoms of the slab's 84 (Si₅₆H₁₈Br₁₀), in a periodic cell of 10.87 by 10.87 Å at 90° (1.18 nm²) that is 27.5 Å high.", "dft": "Plane-wave PAW DFT, with a cutoff of 510 eV (around which the plane waves fade out), a 2×2 mesh of k-points shifted from Γ by 0.5 and 0.5 of a step, Gaussian smearing of 0.01 eV and a dipole correction. Each gas is one molecule in a box, at the same cutoff. Structures were converged on r²SCAN+rVV10's own forces, to 0.03 eV/Å unless a doubt says otherwise, by our optimiser, in which a learned potential only chooses the next point. Each energy is then a single point with a search for lower electronic states, magnetic ones included. The values in HSE06-D3(BJ), rev-vdW-DF2 and RPBE are such single points on r²SCAN+rVV10's structures, and not those methods' own minima or saddles. RPBE has no dispersion term, so can put a state that dispersion binds, as it does a large adsorbed molecule, far too high.", "search": "Paths were searched with the potential PET-MAD (PET-MAD-S 1.6, learned from r²SCAN without spin), with D3(BJ) added. From 3 choices of reacting atoms it relaxed 98 poses with the bonds half made, tried to climb from 4 of them to saddles, and drove the bonds from 10 other starts, and found 10 paths, repeats included. 4 of the lowest paths were then tried in DFT. The record gives the lowest, preferring those without side reactions. Each saddle has a negative curvature in DFT, and was followed down on both sides. A lower path, or another reaction altogether, may exist. Beside those counts, a second search from 26 new starts, with another learned potential, offered DFT two further paths. The lowest product was also sought by a second search, from new starts.", "clusters": "A value “on a cluster” is the slab's in HSE06-D3(BJ), plus the named method's less HSE06-D3(BJ)'s on H9Br3Si5, which is cut from each structure around the reacting atoms, with H on its 9 cut bonds. A gas is its own cluster. Those runs are the DFT code's, all-electron and scalar-relativistic, with the functionals in x2c-TZVPPall with added diffuse functions, and with no counterpoise correction. CCSD(T) is on restricted Hartree–Fock orbitals, with a frozen core and frozen natural orbitals, in x2c-TZVPPall, and MP2 adds the step to x2c-QZVPPall with diffuse functions, without extrapolating. Whatever the cluster leaves out, such as most of a molecule's binding by dispersion, stays the hybrid's. As a test of the cut, the change from r²SCAN+rVV10 to HSE06-D3(BJ) in the barrier differs by 0.08 eV between cluster and slab, or 7% of that value.", "zero_point_terms": "They are harmonic, from the vibrations of 8 atoms at and around the reacting bonds, with all the others held.", "warnings": "The optimiser's points go through the program's interface for dynamics, which can warn of a trajectory's energy whenever the search jumps to an unrelated structure. A real change of electronic state at a given structure shows against its single point, and is then listed as a doubt."}, "known_errors": ["Against seven measured activation energies of eliminations from silanes, halodisilanes and germanes in the gas, r²SCAN+rVV10 with zero-point terms was off by 0.18 eV on average (8%), and missed our mark on the changes between like reactions (0.28 eV off, or about 100% of their mean size). On those molecules ωB97M-V (7%) and CCSD(T) (5%) met our marks. Taking SiF₂, SiCl₂, GeCl₂ or GeBr₂ out of a whole dimer on a perfect (100) terrace needed about twice the energy that their measured desorption temperatures imply (2.1 eV or 93% more, for an assumed prefactor of 10¹⁴ per second), which missed our mark, so a real face probably loses them by another route.", "In a random 44 steps with a whole barrier, a harder search from another seed moved that by a mean 0.04 eV (3%), and lowered no highest saddle by over 0.05 eV, but in two it found only a barrier 0.3 or 0.5 eV (5 or 48%) higher. Of eight with a partial or stray path, it lowered one by 1.05 eV (75% of those barriers' mean). Of 11 with no barrier, it gave a saddle in one. ", "Energies are electronic ones, extrapolated to no smearing, with no zero-point, thermal or entropy terms and no spin–orbit coupling. They hold for this slab and coverage, and the slab's size wasn't varied for this case.", "A surface that earlier steps prepared may not be in its lowest form. ", "The earlier steps leave the group in a pit, where its neighbours' new atoms can press on it, and its leaving relieves that strain. "], "doubts": ["Some of these results are doubtful; see the notes after them."], "reacting_bonds": {"mechanism_searched": "The reacting Si atom hands Br to the Si atom below it, and leaves.", "site_and_mechanism": "directly", "bonds_to_form": ["Si48–Br73"], "bonds_to_break": ["Si49–Br73", "Si49–Si48"]}, "outcome": "One saddle was found on the path.", "values": [{"quantity": "barrier", "definition": "The energy of the saddle less that of the surface before the step.", "eV": {"r²SCAN+rVV10": 1.23, "CCSD(T) on a cluster": 1.46, "HSE06-D3(BJ)": 1.34, "rev-vdW-DF2": 0.99, "RPBE": 0.77, "ωB97M-V on a cluster": 1.37}, "agreement": "The slab's 3 methods with dispersion span 0.35 eV, or 28% of r²SCAN+rVV10's value.", "zero_point_term_to_add_eV": {"r²SCAN+rVV10": -0.04}}, {"quantity": "reverse barrier", "definition": "The energy of the saddle less that of the path's end.", "eV": {"r²SCAN+rVV10": 1.12, "CCSD(T) on a cluster": 1.29, "HSE06-D3(BJ)": 1.09, "rev-vdW-DF2": 1.15, "RPBE": 1.75, "ωB97M-V on a cluster": 1.34}, "agreement": "The slab's 3 methods with dispersion span 0.06 eV, or 5% of r²SCAN+rVV10's value.", "zero_point_term_to_add_eV": {"r²SCAN+rVV10": 0.0}}, {"quantity": "reaction energy", "definition": "The energy of the products apart less that of the surface before the step. It's negative where the step releases energy. The surface after was relaxed from this path's end, and may not be in its lowest form.", "eV": {"r²SCAN+rVV10": 0.55, "CCSD(T) on a cluster": 0.72, "HSE06-D3(BJ)": 0.88, "rev-vdW-DF2": 0.25, "RPBE": -1.33, "ωB97M-V on a cluster": 0.6}, "agreement": "The slab's 3 methods with dispersion agree on the sign, and span 0.63 eV, or 115% of r²SCAN+rVV10's value. RPBE, without dispersion, has the opposite sign to r²SCAN+rVV10.", "zero_point_term_to_add_eV": {"r²SCAN+rVV10": -0.05}}, {"quantity": "reaction energy before anything leaves", "definition": "The energy of the path's end less that of the surface before the step.", "eV": {"r²SCAN+rVV10": 0.11, "CCSD(T) on a cluster": 0.16, "HSE06-D3(BJ)": 0.25, "rev-vdW-DF2": -0.16, "RPBE": -0.98, "ωB97M-V on a cluster": 0.03}, "agreement": "The slab's 3 methods with dispersion disagree on the sign, and span 0.41 eV, or 373% of r²SCAN+rVV10's value. RPBE, without dispersion, has the opposite sign to r²SCAN+rVV10.", "zero_point_term_to_add_eV": {"r²SCAN+rVV10": -0.04}}, {"quantity": "desorption energy of what leaves", "definition": "The energy of the products apart less that of the path's end. It includes the surface's relaxation afterwards, and no barrier to it was searched for.", "eV": {"r²SCAN+rVV10": 0.44, "CCSD(T) on a cluster": 0.56, "HSE06-D3(BJ)": 0.63, "rev-vdW-DF2": 0.4, "RPBE": -0.36, "ωB97M-V on a cluster": 0.57}, "agreement": "The slab's 3 methods with dispersion agree on the sign, and span 0.23 eV, or 52% of r²SCAN+rVV10's value. RPBE, without dispersion, has the opposite sign to r²SCAN+rVV10.", "zero_point_term_to_add_eV": {"r²SCAN+rVV10": -0.01}}], "rate_constants": {"about": "log₁₀ of rates in s⁻¹ over one saddle at one site, by harmonic transition-state theory. Each takes its method's energies, and r²SCAN+rVV10's quantum vibrations of the atoms that the zero-point terms cover, with those under 50 cm⁻¹ raised to that. The spread is that of the methods with dispersion. It isn't the whole error, since tunnelling, other paths, anharmonic motion and the other atoms' entropy are left out. None is given where a barrier is too low for the theory, or from a molecule that the method binds by under 3kT. They haven't been checked against measurements, and aren't rates of growth or etching.", "tables": [{"of": "From the surface before the step over the saddle.", "rates": [{"celsius": 25, "log10_per_second": {"r²SCAN+rVV10": -7.3, "CCSD(T) on a cluster": -11.0, "HSE06-D3(BJ)": -9.0, "rev-vdW-DF2": -3.2, "RPBE": 0.6, "ωB97M-V on a cluster": -9.6}, "spread_in_decades": 7.8}, {"celsius": 250, "log10_per_second": {"r²SCAN+rVV10": 1.6, "CCSD(T) on a cluster": -0.5, "HSE06-D3(BJ)": 0.6, "rev-vdW-DF2": 4.0, "RPBE": 6.1, "ωB97M-V on a cluster": 0.3}, "spread_in_decades": 4.5}, {"celsius": 600, "log10_per_second": {"r²SCAN+rVV10": 6.4, "CCSD(T) on a cluster": 5.1, "HSE06-D3(BJ)": 5.8, "rev-vdW-DF2": 7.8, "RPBE": 9.0, "ωB97M-V on a cluster": 5.6}, "spread_in_decades": 2.7}]}, {"of": "Backwards from the path's end over the saddle.", "rates": [{"celsius": 25, "log10_per_second": {"r²SCAN+rVV10": -7.3, "CCSD(T) on a cluster": -10.2, "HSE06-D3(BJ)": -6.8, "rev-vdW-DF2": -7.8, "RPBE": null, "ωB97M-V on a cluster": -11.1}, "spread_in_decades": 4.3}, {"celsius": 250, "log10_per_second": {"r²SCAN+rVV10": 0.8, "CCSD(T) on a cluster": -0.9, "HSE06-D3(BJ)": 1.1, "rev-vdW-DF2": 0.5, "RPBE": null, "ωB97M-V on a cluster": -1.3}, "spread_in_decades": 2.4}, {"celsius": 600, "log10_per_second": {"r²SCAN+rVV10": 5.1, "CCSD(T) on a cluster": 4.1, "HSE06-D3(BJ)": 5.3, "rev-vdW-DF2": 4.9, "RPBE": null, "ωB97M-V on a cluster": 3.8}, "spread_in_decades": 1.5}]}]}, "notes": ["A separate search over sites and conformers found no product of this equation alone that lies more than 0.05 eV below this path's."], "states": {"about": "All of these are r²SCAN+rVV10's, unless a key names another method. An atom's number is its place in the cell, and a bonded neighbour is any atom within about 1.3 times the sum of the covalent radii, which at a saddle can be a mere contact. Energies count from the surface before the step, with any arriving gas far away. An imaginary wavenumber is from DFT's curvature along a direction that the optimiser's model gave, so its size is a lower limit. Bader's charges are left out where their basins were doubtful, and on a slab with covalent bonds between like atoms, where their signs can mislead. Löwdin's are on another scale, and are too positive by the electrons that their orbitals miss, as their mean shows. A slab's gap and edges are those of the whole thin slab at its k-points, surface states and underside included, so they aren't the material's own. Those points omit Γ, so they can overstate even the slab's gap, and serve only to compare states. Where a molecule has no bound empty level, its LUMO is a state of its box. The dipole is the whole cell's, and is positive where its positive end is on top.", "in_order": [{"state": "the surface before the step", "is": "a minimum", "energy_eV": 0.0, "lengths_Å": {"Si48–Br73": 3.44, "Si49–Br73": 2.2, "Si49–Si48": 2.39}, "bonded_neighbours_Å": {"Si48": "Si49 2.39, Si56 2.39, Si36 2.41, Si33 2.41", "Si49": "Br73 2.20, Br81 2.20, Br83 2.21, Si48 2.39", "Br73": "Si49 2.20"}, "loewdin_charges_e": {"Si48": 0.0, "Si49": 0.65, "Br73": -0.11, "mean of all atoms": 0.04}, "gap_eV": {"r²SCAN+rVV10": 1.62, "HSE06-D3(BJ)": 2.07}, "band_edges_from_the_vacuum_eV": {"r²SCAN+rVV10": {"highest_filled": -5.89, "lowest_empty": -4.27}, "HSE06-D3(BJ)": {"highest_filled": -6.2, "lowest_empty": -4.13}}, "dipole_e_Å": -0.44}, {"state": "the path's start", "is": "a minimum", "energy_eV": 0.0, "lengths_Å": {"Si48–Br73": 3.44, "Si49–Br73": 2.2, "Si49–Si48": 2.39}}, {"state": "the saddle", "is": "a saddle", "energy_eV": 1.23, "lengths_Å": {"Si48–Br73": 2.68, "Si49–Br73": 2.4, "Si49–Si48": 2.9}, "angles_deg": {"Si49–Br73–Si48": 69, "Si49–Si48–Br73": 51}, "imaginary_wavenumber_per_cm": 113, "bonded_neighbours_Å": {"Si48": "Si56 2.32, Si33 2.42, Si36 2.43, Si49 2.90, Br73 2.68", "Si49": "Br83 2.25, Br81 2.26, Br73 2.40, Si48 2.90", "Br73": "Si49 2.40, Si48 2.68"}, "loewdin_charges_e": {"Si48": 0.18, "Si49": 0.44, "Br73": -0.08, "mean of all atoms": 0.04}, "gap_eV": {"r²SCAN+rVV10": 1.07, "HSE06-D3(BJ)": 1.49}, "dipole_e_Å": -0.58}, {"state": "the path's end", "is": "a minimum", "energy_eV": 0.11, "lengths_Å": {"Si48–Br73": 2.28, "Si49–Br73": 3.34, "Si49–Si48": 4.87}, "bonded_neighbours_Å": {"Si48": "Br73 2.28, Si56 2.35, Si33 2.35, Si36 2.40", "Si49": "Br83 2.26, Br81 2.27", "Br73": "Si48 2.28"}, "loewdin_charges_e": {"Si48": 0.24, "Si49": 0.4, "Br73": -0.1, "mean of all atoms": 0.04}, "gap_eV": {"r²SCAN+rVV10": 1.65, "HSE06-D3(BJ)": 2.11}, "dipole_e_Å": -0.67}, {"state": "the surface after the step", "is": "a minimum", "lengths_Å": {"Si48–Br73": 2.26}, "bonded_neighbours_Å": {"Si48": "Br73 2.26, Si56 2.35, Si33 2.35, Si36 2.40", "Br73": "Si48 2.26"}, "loewdin_charges_e": {"Si48": 0.25, "Br73": -0.13, "mean of all atoms": 0.04}, "gap_eV": {"r²SCAN+rVV10": 1.66, "HSE06-D3(BJ)": 2.12}, "band_edges_from_the_vacuum_eV": {"r²SCAN+rVV10": {"highest_filled": -6.01, "lowest_empty": -4.35}, "HSE06-D3(BJ)": {"highest_filled": -6.33, "lowest_empty": -4.21}}, "dipole_e_Å": -0.52}, {"state": "the leaving gas", "is": "a molecule of SiBr₂", "bonded_neighbours_Å": {"Si49": "Br81 2.25, Br83 2.25"}, "loewdin_charges_e": {"Si49": 0.46, "mean of all atoms": 0.06}, "homo_lumo_gap_eV": {"r²SCAN+rVV10": 2.97, "HSE06-D3(BJ)": 3.72}}]}, "structures": {"about": "Positions in Å of the reacting groups and the atoms that hold them, with the vacuum along +z. The minima and saddles are r²SCAN+rVV10's. The slab is periodic in its plane, so two bonded atoms may be printed a cell apart.", "the path's start": "Si33 -0.03 5.42 12.59; Si36 2.73 2.80 12.39; Si48 1.32 3.96 13.95; Si49 1.74 4.99 16.07; Si56 0.43 2.00 14.97; Br73 -0.36 5.21 16.68; Br81 2.73 3.80 17.64; Br83 2.56 7.02 16.32", "the saddle": "Si33 0.01 5.43 12.54; Si36 2.73 2.79 12.42; Si48 1.28 3.95 13.98; Si49 2.41 4.10 16.65; Si56 0.35 2.05 14.91; Br73 0.64 5.59 16.00; Br81 2.03 3.43 18.77; Br83 3.91 5.70 17.15", "the path's end": "Si33 -0.07 5.41 12.42; Si36 2.75 2.82 12.38; Si48 1.18 3.95 13.80; Si49 2.69 3.90 18.43; Si56 0.39 2.06 14.94; Br73 1.50 5.27 15.62; Br81 1.08 5.09 19.50; Br83 4.53 5.13 18.88"}, "notes_on_the_results": {"doubts": ["The layer is crowded, with a Br of the reacting atom 3.12 Å from another atom's, and the energies include that strain or its relief."]}, "run_times": ["search for the lowest product with the learned potential PET-MAD and D3(BJ), 3 runs (82 to 84 atoms): 85 to 270 s each on 16 vCPUs (AMD EPYC, Intel Xeon).", "r²SCAN+rVV10 relaxation, with the learned potential PET-MAD choosing the steps, 10 runs (80 to 84 atoms): 27 to 65 s each on 16 vCPUs (AMD EPYC, Intel Xeon).", "r²SCAN+rVV10 single point, with a search for lower electronic states, 13 runs (80 to 84 atoms): 45 to 158 s each on 16 vCPUs (AMD EPYC, Intel Xeon).", "r²SCAN+rVV10 relaxation of a molecule in the DFT code, with the learned potential PET-MAD choosing the steps, 2 runs (2 to 3 atoms): 11 to 17 s each on 8 vCPUs (AMD EPYC).", "r²SCAN+rVV10 single point of a molecule in the DFT code, with a search for lower electronic states, 2 runs (2 to 3 atoms): 13 to 32 s each on 8 vCPUs (AMD EPYC).", "relaxations with the learned potential PET-MAD and D3(BJ) (84 atoms): 168 s on 8 vCPUs (AMD EPYC).", "search for the step's paths with the learned potential PET-MAD and D3(BJ) (84 atoms): 616 s on 16 vCPUs (Intel Xeon).", "starts for a second search with the learned potential PET-MAD and D3(BJ) (84 atoms): 188 s on 8 vCPUs (Intel Xeon).", "searches for saddles and their ends with a learned potential, and not DFT (84 atoms): 35 s on one shared H100.", "single points on a second search's paths with the learned potential PET-MAD and D3(BJ) (84 atoms): 23 s on 4 vCPUs (AMD EPYC).", "r²SCAN+rVV10 search for saddles and their ends in the DFT code, with the learned potential PET-MAD choosing the steps (84 atoms): 496 s on 16 vCPUs (AMD EPYC).", "first guesses at the step's saddles with the learned potential PET-MAD and D3(BJ) (84 atoms): 255 s on 16 vCPUs (AMD EPYC).", "relaxations with a learned potential, and not DFT (81 atoms): 12 s on one shared H100.", "checks of the proposed structures with the learned potential PET-MAD and D3(BJ) (84 atoms): 15 s on 8 vCPUs (AMD EPYC).", "rev-vdW-DF2 single point of a molecule in the DFT code, with a search for lower electronic states (3 atoms): 18 s on 8 vCPUs (AMD EPYC).", "RPBE single point of a molecule in the DFT code, with a search for lower electronic states (3 atoms): 7 s on 8 vCPUs (AMD EPYC).", "HSE06-D3(BJ) single point of a molecule in the DFT code, with a search for lower electronic states (3 atoms): 24 s on 8 vCPUs (AMD EPYC).", "rev-vdW-DF2 single point, with a search for lower electronic states (84 atoms): 42 s on 16 vCPUs (AMD EPYC).", "RPBE single point, with a search for lower electronic states (84 atoms): 67 s on 16 vCPUs (Intel Xeon).", "HSE06-D3(BJ) single point, with a search for lower electronic states (84 atoms): 13 s on one H200.", "rev-vdW-DF2 single points on 3 structures in the DFT code, with a search for lower electronic states (84 atoms): 119 s on 16 vCPUs (AMD EPYC).", "RPBE single points on 3 structures in the DFT code, with a search for lower electronic states (84 atoms): 210 s on 16 vCPUs (Intel Xeon).", "HSE06-D3(BJ) single points on 3 structures in the DFT code, with a search for lower electronic states (84 atoms): 38 s on one H200.", "r²SCAN+rVV10 force constants by finite differences in the DFT code, 4 runs (81 to 84 atoms): 203 to 454 s each on 16 vCPUs (AMD EPYC, Intel Xeon).", "r²SCAN+rVV10 force constants by finite differences in the DFT code (3 atoms): 40 s on 8 vCPUs (AMD EPYC).", "single points of a molecule or a capped cluster in HSE06-D3(BJ), ωB97M-V, r²SCAN+rVV10, in a triple-zeta basis, in the DFT code, 5 runs (3 to 17 atoms): 4 to 34 s each on 8 vCPUs (AMD EPYC, Intel Xeon).", "CCSD(T) of a molecule or a capped cluster in a triple-zeta basis, with MP2 in a quadruple-zeta one, in the DFT code, 3 runs (17 atoms): 53 to 95 s each on 32 vCPUs (AMD EPYC, Intel Xeon).", "CCSD(T) of a molecule or a capped cluster in a triple-zeta basis, with MP2 in a quadruple-zeta one, in the DFT code (14 atoms): 39 s on 16 vCPUs (AMD EPYC).", "CCSD(T) of a molecule or a capped cluster in a triple-zeta basis, with MP2 in a quadruple-zeta one, in the DFT code (3 atoms): 11 s on 8 vCPUs (Intel Xeon)."]}